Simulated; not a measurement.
{"formula": "Rb2RhF6", "space_group": "P-3m1", "property": "electric field gradients and quadrupole couplings", "method": {"name": "r²SCAN", "program": "dft", "known_error": "In our tests on 74 crystals, none a known magnet or with a U, 83 quadrupole couplings lay typically 10% from the measured ones, but small ones can be far off, and in four salts with nearly degenerate d orbitals Fe's Mössbauer splittings were mostly 1.6 to 3 times too large."}, "notes": ["The gradients are for atoms at rest. Vzz is the tensor's principal value of largest size. A coupling is the size of eQVzz/h, for the isotope's tabulated quadrupole moment Q (Stone, IAEA, INDC(NDS)-0833, 2021).", "The gradients are those of the magnetic state, whose order, uneven filling of the orbitals or slight distortion can give a site a gradient or an asymmetry that the structure's symmetry forbids. Where it makes a site's atoms differ, the largest is given. An NQR line leaves out the hyperfine field of that order, which would split it.", "The remaining notes are on the crystal's structure and ground state.", "r²SCAN can choose the wrong magnetic order, or give one to a crystal that really has none."], "caution": "The crystal's structure or ground state is in some doubt; see the notes after the results.", "values": {"sites": {"Rb": {"Vzz_1e21_V_per_m2": 0.89, "asymmetry": 0.0, "Vzz_axis": "along c", "isotope": "87Rb", "quadrupole_coupling_size_MHz": 2.86, "highest_NQR_line_MHz": 1.43}, "Rh": {"Vzz_1e21_V_per_m2": 22.6, "asymmetry": 0.0}, "F": {"Vzz_1e21_V_per_m2": 16.6, "asymmetry": 0.21}}}, "structure": {"cell": {"a": 5.913, "c": 4.778}, "sites": [["Rb", "2d", "1/3", "2/3", 0.2899], ["Rh", "1a", 0, 0, 0], ["F", "6i", 0.1562, 0.8438, 0.7771]], "relaxed_in": "r²SCAN", "starting_structure": "a calculated one from the Materials Project"}, "ground_state": {"method": "r²SCAN", "program": "dft", "energy_above_hull_meV_per_atom": 0, "magnetic_order": "antiferromagnetic"}, "notes_on_the_results": {"notes": ["The remaining notes are on the crystal's structure and ground state.", "Learned potentials relaxed some other structures of this formula and put them higher, and DFT didn't calculate them, so one may still be lower.", "Without a U, the gap in r²SCAN of a compound with moments on an open d shell can be several times too narrow.", "The ground state leaves out spin–orbit coupling, which is strong on Rh, and can change or remove the moments, and with them the order and any gap."]}, "run_times": {"this_property": ["r²SCAN single point with electric field gradients (18 atoms, 192 k-points, spin-polarised): 13 s on 16 vCPUs (AMD EPYC)."]}}